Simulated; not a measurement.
{"formula": "Sc2Mg3Ag4", "space_group": "P-3m1", "property": "relaxed structure and formation energy", "method": {"name": "r²SCAN", "program": "dft", "known_error": "On alloys and other crystals with few anions or none in our tests, it missed measured formation enthalpies by 0.05 eV per atom and volumes by 1.5% on average. Its competing phases and elements may have used any of our builds. Put on one zero, their energies agreed within 0.13 meV per atom in nine of ten, but about one magnetic run in fifty ended in another state."}, "notes": ["A learned potential took the relaxation's first steps, and DFT finished it. No distortion of lower symmetry was looked for, except any that an order of spins or orbitals brings, so the crystal may be unstable against one.", "The hull is built from a list of measured and predicted phases of these elements, in the same method. Most of those were relaxed by a learned potential and then loosely by DFT, which in a few left the potential's cell as it was.", "In our tests the cohesive energies of 22 transition metals missed by 0.4 eV per atom on average, and a compound carries its elements' errors in proportion.", "The states at the Fermi level are averaged over about 0.1 eV.", "A label such as Mg1 counts that element's sites, in the structure's order.", "The formation energy is relative to hcp Sc (ferromagnetic in r²SCAN, unlike the real metal; the moments lower that metal by about 40 meV per Sc atom), hcp Mg and fcc Ag.", "Our list of phases has no other structure of this formula, so none was compared."], "structure": {"cell": {"a": 4.749, "c": 8.908}, "sites": [["Sc", "2d", "1/3", "2/3", 0.2134], ["Mg", "1a", 0, 0, 0], ["Mg", "2d", "1/3", "2/3", 0.5757], ["Ag", "2c", 0, 0, 0.342], ["Ag", "2d", "1/3", "2/3", 0.8935]], "relaxed_in": "r²SCAN", "before_relaxation": {"source": "a calculated one from the Alexandria database", "space_group": "P-3m1", "cell": {"a": 4.782, "c": 8.958}, "sites": [["Sc", "2d", "1/3", "2/3", 0.2143], ["Mg", "1a", 0, 0, 0], ["Mg", "2d", "1/3", "2/3", 0.5757], ["Ag", "2c", 0, 0, 0.3406], ["Ag", "2d", "1/3", "2/3", 0.8929]]}}, "values": {"formation_energy_eV_per_atom": -0.206, "energy_above_hull_meV_per_atom": 30, "cohesive_energy_eV_per_atom": 2.95, "band_gap_eV": 0.0, "states_at_fermi_level_per_eV_per_atom": 0.57, "unenhanced_sommerfeld_coefficient_mJ_per_K2_per_mol_of_atoms": 1.35, "density_g_per_cm3": 5.67, "volume_Å3_per_atom": 19.34, "magnetic_order": "none", "dimensions_of_bonding": 3, "is_polar": false, "nearest_neighbours_Å": {"Ag–Ag": 2.81, "Mg–Ag": 2.83, "Sc–Ag": 2.85}, "neighbours": {"Sc": "7 Ag (1 at 2.85, 3 at 2.90 and 3 at 2.97 Å) and 7 Mg (1 at 3.23, 3 at 3.32 and 3 at 3.34 Å)", "Mg1": "8 Ag (6 at 2.90 and 2 at 3.05 Å) and 6 Sc at 3.34 Å", "Mg2": "4 Ag (1 at 2.83 and 3 at 2.84 Å), 3 Mg at 3.06 Å and 4 Sc (1 at 3.23 and 3 at 3.32 Å)", "Ag1": "1 Ag at 2.81 Å, 4 Mg (3 at 2.84 and 1 at 3.05 Å) and 3 Sc at 2.97 Å", "Ag2": "4 Mg (1 at 2.83 and 3 at 2.90 Å), 4 Sc (1 at 2.85 and 3 at 2.90 Å) and 3 Ag at 3.34 Å"}, "lowest_mixture_of_other_formulas": [{"formula": "ScMgAg2", "space_group": "Fm-3m", "share_of_atoms": 0.823, "formation_energy_eV_per_atom": -0.263, "structure_is_from": "the Materials Project"}, {"formula": "ScMg4Ag", "space_group": "Cmmm", "share_of_atoms": 0.099, "formation_energy_eV_per_atom": -0.112, "structure_is_by_analogy": true}, {"formula": "Mg26Ag7", "space_group": "Fm-3", "share_of_atoms": 0.078, "formation_energy_eV_per_atom": -0.117, "structure_is_from": "the Materials Project"}], "energy_above_that_mixture_meV_per_atom": 30}, "notes_on_the_results": {"notes": ["No lower state came from starting with parallel or opposed spins."]}, "run_times": {"relaxation_and_ground_state": ["The learned potential PET-MAD, first guess at the structure, which DFT may not use (9 atoms): 19 s on 4 vCPUs (AMD EPYC).", "r²SCAN single point, 8 runs (9 atoms): from 10 s (243 k-points, light settings) to 21 s (243 k-points, spin-polarised, light settings) on 4 vCPUs (AMD EPYC), summing to 2.0 min.", "r²SCAN single point, 4 runs (18 atoms, 128 k-points, spin-polarised, light settings): 9 to 26 s each on 16 vCPUs (AMD EPYC), summing to 67 s.", "r²SCAN relaxation, 2 runs (9 atoms): 9 s (243 k-points, 5 steps) and 10 s (576 k-points, 4 steps) on 16 vCPUs (AMD EPYC).", "r²SCAN single point with band energies (9 atoms, 375 k-points, bands at 161 k-points): 11 s on 16 vCPUs (AMD EPYC).", "Together these used 35 vCPU-minutes."]}}